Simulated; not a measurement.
{"title": "Diffusion of Cr through orthorhombic MoN, by Mo vacancies", "series": ["Cr in conducting nitrides, on a metal's site", "Guests in orthorhombic MoN, on the Mo site"], "method": "Plane-wave PAW DFT in our DFT code, in a neutral periodic cell of the ideal crystal, of fixed size, at 0 K, with no zero-point energy or spin–orbit coupling. The learned potential PET-OMat-S 1.0 proposed starting structures, and gives none of the values. r²SCAN relaxed them with quicker settings: a 2×2×2 k-mesh, a smearing of 0.2 eV, coarser grids, larger cores for a host's late metals, and plane waves that fade out around 390 eV. r²SCAN's energies are single points at those structures, on a 7×7×6 mesh (interpolated from a coarser one) with that cutoff at 510 eV and a search for lower electronic and magnetic states, and are extrapolated from a smearing of 0.1 eV to none. PBEsol, RPBE and optB86b-vdW gave single points on the coarse mesh, with spin only where r²SCAN has moments and with those structures stretched to each one's own lattice, and take r²SCAN's correction for the mesh.", "search": "The potential found 18 forms and tried 93 paths between them. r²SCAN then made 18 relaxations, screened the saddles that could matter by single points, and made 23 climbing-image elastic bands, from bent starts. No saddle's vibrations were calculated. The search allows one vacancy, within 4.8 Å of the guest, and at most one host atom on a wrong site, so it leaves out clusters of vacancies. This is diffusion through the perfect lattice, while in a real film grain boundaries are often much faster.", "definitions": "The migration barrier is the highest saddle of the lowest path found on which the guest can travel without end, over the defect's lowest form. The pair has to travel as a whole, so the vacancy must also get round the guest, or leave it and come back. A binding energy is positive where the two attract. The activation energies are the highest saddle over the lone guest on its site, with and without the cost of making the vacancy, and hold at low temperature while few guests are paired. But where a vacancy costs less than the binding energy, most guests on these sites are paired in equilibrium, so the one with equilibrium vacancies counts from the pair, and equals the migration barrier. Clusters aren't allowed for. A guest that prefers another sort of site has to pay that difference too. A removed host atom goes to a reservoir at either of two limits. Each is where the host meets that pure element (body-centred cubic Mo; N₂ gas) or, if that comes first, where the other element's vacancies cost nothing. Each method has its own limits, which are named as in r²SCAN. These are outer bounds, which ignore antisites, the host's other compounds and any that the guest would form. A relaxation volume is by how much the defect would swell the crystal at a fixed shape (which the bulk modulus also assumes), and directions are on the conventional cell's three axes.", "known_errors": "Against measurements, the main method's activation energies with equilibrium vacancies, taken at a pure element's chemical potential or midway between the two and not at these records' narrower limits, were 51% off on average (2.25 eV, and at worst 101% too high, for Mo in MoSi₂) for 10 cases in TiC, ZrC, NbC, NiAl, MoSi₂, TiSi₂, CoSi₂ and TiN, and 9 were too high. That misses our mark for the values. The other functionals erred alike. The cell's size and the search's limits explain a part. The rest, which wasn't tested, is probably that real samples are off stoichiometry, and diffuse by clusters of defects or along boundaries. So diffusion in a real film may be many decades faster. The barrier wasn't checked apart from the other terms. In tests, a final mesh 1.6 times as dense moved 9 barriers by 0.01 eV on average (0.4% of their size, and 0.03 eV at most), and 21 vacancies' formation energies by 0.03 eV on average (1.4% of their size, and 0.13 eV at most). Cells of twice the size moved 14 barriers by 0.09 eV on average (3.0% of their size, and 0.39 eV at most), and 12 vacancies' formation energies by 0.07 eV on average (2.3% of their size, and 0.29 eV at most). VASP in our DFT code's place moved 7 barriers by 0.01 eV on average (0.3% of their size, and 0.02 eV at most), and 4 vacancies' formation energies by 0.01 eV on average (0.3% of their size, and 0.02 eV at most). The search can miss a lower path or form. Of 53 routes that a test searched again, twice as hard and with other potentials, 4 ended with a saddle or a resting form over 0.1 eV lower, and 2 with one that much higher, by up to 23% of the barrier. Binding energies are less sure in proportion. The denser mesh moved 7 of them by 0.03 eV on average (9% of their size, and 0.06 eV at most), and the larger cells moved 10 by 0.04 eV (10%, and 0.14 eV at most).", "doubts": ["Some of these results are doubtful; see the notes after them."], "host": {"name": "orthorhombic MoN", "structure": "MnP type, a distortion of the NiAs stacking, as a model of the hexagonal δ phase, which is unstable at 0 K in r²SCAN", "space_group": "Pnma (62)", "r²SCAN lattice constants, Å": [5.619, 2.854, 5.016], "r²SCAN bulk modulus, GPa": 355, "supercell": "96 sites, at least 10.24 Å from their images", "formation energy, eV per atom": {"r²SCAN": -0.51, "PBEsol": -0.61, "RPBE": -0.22, "optB86b-vdW": -0.59}, "r²SCAN mean Bader charges, e": {"Mo": 1.48, "N": -1.48}, "r²SCAN chemical potentials, in eV from the pure elements'": {"Mo-rich": {"Mo": 0.0, "N": -1.03}, "N-rich": {"Mo": -1.03, "N": 0.0}}}, "values": {"migration barrier, eV": {"r²SCAN": 2.54, "PBEsol": 2.54, "RPBE": 2.34, "optB86b-vdW": 2.46}, "vacancy's formation energy, eV": {"against pure Mo": {"r²SCAN": 1.04, "PBEsol": 1.07, "RPBE": 0.53, "optB86b-vdW": 1.07}, "Mo-rich": {"r²SCAN": 1.04, "PBEsol": 1.07, "RPBE": 0.53, "optB86b-vdW": 1.07}, "N-rich": {"r²SCAN": 0.01, "PBEsol": 0.0, "RPBE": 0.09, "optB86b-vdW": 0.0}}, "activation energy with equilibrium vacancies, eV": {"Mo-rich": {"r²SCAN": 3.36, "PBEsol": 3.66, "RPBE": 2.76, "optB86b-vdW": 3.54}, "N-rich": {"r²SCAN": 2.54, "PBEsol": 2.59, "RPBE": 2.34, "optB86b-vdW": 2.46}}, "binding energy of the lowest pair, eV": {"r²SCAN": 0.21, "PBEsol": -0.05, "RPBE": 0.11, "optB86b-vdW": 0.0}, "activation energy at a fixed concentration of vacancies, eV": {"r²SCAN": 2.33, "PBEsol": 2.59, "RPBE": 2.23, "optB86b-vdW": 2.46}, "r²SCAN binding energy of a pair 4.04 Å apart, partly with the quicker settings, eV": 0.02, "the path's highest hop that moves the guest": {"in which": "the guest moves 2.68 Å", "its top over the lowest pair, eV": {"r²SCAN": 1.91, "PBEsol": 2.05, "RPBE": 1.74, "optB86b-vdW": 1.94}}, "directions": "That barrier is for travel along [0 1 0] or any equivalent. A vacancy that goes further than 4.8 Å from the guest wasn't tried, and might open more directions at that barrier.", "migration barrier within the (1 0 0) plane or any equivalent (an upper bound), eV": {"r²SCAN": 2.65, "PBEsol": 2.88, "RPBE": 2.64, "optB86b-vdW": 2.78}, "migration barrier in all three dimensions (an upper bound), eV": {"r²SCAN": 3.11, "PBEsol": 3.32, "RPBE": 3.04, "optB86b-vdW": 3.19}, "agreement": "r²SCAN, PBEsol, RPBE and optB86b-vdW put the migration barrier from 2.34 to 2.54 eV, a spread of 8% of r²SCAN's value."}, "rates": {"about": "Each is log₁₀ of a rate in s⁻¹, as ν exp(−E/kT) with that functional's energy. ν is 4.1 THz, the frequency in a sine-shaped well of the limiting hop's r²SCAN height, length and mass. That leaves out the entropy and the number of equivalent hops, which can add two or more decades, and an error of 0.1 eV is 0.75 decades at 400 °C.", "one pair's passages over the highest saddle": {"100 °C": {"r²SCAN": -21.7, "PBEsol": -21.7, "RPBE": -19.0, "optB86b-vdW": -20.6}, "400 °C": {"r²SCAN": -6.4, "PBEsol": -6.4, "RPBE": -4.9, "optB86b-vdW": -5.8}, "800 °C": {"r²SCAN": 0.7, "PBEsol": 0.7, "RPBE": 1.6, "optB86b-vdW": 1.1}}}, "the lowest form, in r²SCAN": {"form": "The guest is on a site of Mo, 0.04 Å from its centre. Empty site: Mo (2.6 Å from the guest).", "guest's nearest atoms' distances, Å": {"N": [2.1, 2.11, 2.12, 2.13, 2.16, 2.21]}, "guest's Bader charge, e": 1.52, "guest's Bader volume, Å³": 8.4, "guest's moment, μB": 2.39, "relaxation volume, Å³": -7.4, "atoms around the guest (x y z from it, Å)": "N 1.26 -1.39 -0.95; N 1.47 0.09 1.51; N -1.44 -1.40 0.66; N -1.41 1.43 0.71; N 1.28 1.46 -0.95; N -1.28 0.05 -1.80; Mo 0.03 1.54 2.28; Mo 2.76 0.03 -0.24; Mo -2.77 0.06 -0.26; Mo 0.00 -2.92 0.02; Mo 0.00 2.95 0.01; Mo 0.01 -1.43 -2.76; Mo 0.03 1.52 -2.79; N -1.32 0.08 3.22"}, "the highest saddle, in r²SCAN": {"on a hop in which": "an atom of Mo moves 2.75 Å", "that atom's nearest atoms' distances, Å": {"N": [1.97, 1.97, 2.11, 2.34], "Cr": [2.41]}, "guest's nearest atoms' distances, Å": {"N": [2.03, 2.05, 2.08, 2.09, 2.17, 2.36], "Mo": [2.41]}, "guest's Bader charge, e": 1.36, "guest's Bader volume, Å³": 7.9, "guest's moment, μB": 1.7, "relaxation volume, Å³": -4.2, "guest's moment in the other methods, μB": {"PBEsol": 0.3, "RPBE": 1.0, "optB86b-vdW": 0.52}, "atoms around the guest (x y z from it, Å)": "N 1.35 -1.27 -0.83; N -1.41 -1.23 0.82; N 1.35 0.26 1.56; N -1.26 0.17 -1.66; N 1.20 1.61 -0.83; N -1.62 1.53 0.78; Mo 0.22 2.21 0.94; Mo 0.04 -1.28 2.37; Mo 0.03 -2.72 0.12; Mo -2.78 0.11 -0.13; Mo 2.78 0.25 -0.15; Mo 0.04 -1.27 -2.66; Mo 0.01 1.68 -2.63; N -1.30 -2.66 -1.68; N 1.54 -2.67 1.65"}, "path": {"about": "Energies here are r²SCAN's with the quicker settings, over form A, which is the lowest with the final ones. These hops can be repeated without end, and each round advances the guest by 1.43 Å along [0 1 0] on average.", "forms": {"A": {"energy, eV": 0.0, "form": "The guest is on a site of Mo, 0.04 Å from its centre. Empty site: Mo (2.6 Å from the guest)."}, "B": {"energy, eV": 0.24, "form": "The guest is on a site of Mo, 0.11 Å from its centre. Empty site: Mo (2.8 Å from the guest)."}}, "hops": [{"from": "A", "to": "B", "in which": "an atom of Mo moves 2.75 Å", "top, eV": 2.53}, {"from": "B", "to": "B", "in which": "the guest moves 2.68 Å", "top, eV": 1.89}, {"from": "B", "to": "A", "in which": "an atom of Mo moves 2.75 Å", "top, eV": 2.53}, {"from": "A", "to": "A", "in which": "the guest moves 2.62 Å", "top, eV": 1.28}]}, "notes_on_the_results": {"doubts": ["With the quicker settings the perfect supercell distorts by itself, and gains 0.07 eV. Its defects may distort it differently, so their energies are uncertain by about that much."]}, "run_times": ["r²SCAN relaxation of the perfect supercell, in our DFT code (96 atoms): 48 s on 16 vCPUs (AMD EPYC).", "r²SCAN single points at the full cutoff, on the fine mesh with a search for lower electronic states, and on the coarse mesh, in our DFT code, 2 runs (95 to 96 atoms): 509 to 607 s each on 16 vCPUs (AMD EPYC).", "single points in PBEsol, RPBE, optB86b-vdW, in our DFT code, 2 runs (95 to 96 atoms): 63 to 98 s each on 8 vCPUs (AMD EPYC).", "relaxations of a reference crystal or molecule in each functional, in our DFT code, 8 runs (1 to 8 atoms): 6 to 66 s each on 8 vCPUs (AMD EPYC).", "a search for forms and paths with the learned potential PET-OMat-S 1.0, which only proposes structures (95 atoms): 1,202 s on 8 vCPUs (AMD EPYC).", "a stretch of the search for the lowest path, which is many r²SCAN relaxations and elastic bands, in our DFT code (95 atoms): 1,093 s on one H100.", "r²SCAN single points at the full cutoff, on the fine mesh with a search for lower electronic states, and on the coarse mesh, in our DFT code, 8 runs (95 to 96 atoms): 20 to 38 s each on one H100.", "single points in PBEsol, RPBE, optB86b-vdW, in our DFT code, 2 runs (95 to 96 atoms): 30 to 126 s each on one H100.", "a search for single sites' forms with the learned potential PET-OMat-S 1.0, which only proposes structures, 2 runs (95 to 96 atoms): 60 to 493 s each on 4 vCPUs (AMD EPYC).", "r²SCAN relaxations of one site, in our DFT code, 2 runs (95 to 96 atoms): 68 to 269 s each on 8 vCPUs (AMD EPYC, AMD EPYC 9755)."]}